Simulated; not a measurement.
{"formula": "RaSr3Mn4O12", "space_group": "P-6m2", "property": "magnetocrystalline anisotropy and orbital moments", "method": {"name": "r²SCAN with spin–orbit coupling, in the projected form, by second variation", "program": "dft", "known_error": "On insulators with first-row d³ or high-spin d⁵ ions in our tests, it missed the measured anisotropy by up to 0.35 meV per magnetic atom. On eight of those in the DFT code, second variation missed by up to 0.13 meV, which was half of that crystal's measured value, and gave the wrong sign for one with a tiny anisotropy. r²SCAN has no unique form for spins that can tilt. On 60 random magnets with small cells, in the DFT code but with older PAW data and coarser k-meshes, the spin–orbit part in its multicollinear form, which we trust less, differed from the projected form's by a median of 21%, and had the other sign for 6. In the projected form, second variation came within 10% of self-consistent runs for 56 of the 58 of those that had both."}, "notes": ["With so heavy an element, second variation can be a third off a self-consistent result.", "The anisotropy is for 0 K, and includes the dipolar energy. We haven't tested the orbital moments against measurements.", "The remaining notes are on the crystal's structure and ground state.", "Nearly all the compounds of Ra from which the hull is built are copies of like elements' compounds, so a missing competing phase is likelier than usual.", "In our tests on oxides, the gap in r²SCAN with a U missed measured ones by 0.5 eV on average, and was about as often too wide as too narrow.", "r²SCAN+U can choose the wrong magnetic order, or give one to a crystal that really has none."], "caution": "Some of these results are doubtful; see the notes after them.", "values": {"anisotropy_constant_MJ_per_m3": -0.18, "anisotropy_energy_meV_per_magnetic_atom": -0.07, "easy_plane_at_right_angles_to": "c", "direction_is_clear_of_the_known_error": false, "orbital_moments_μB": {"spins along c": {"Mn1": -0.013, "Mn2": -0.008}, "spins along a": {"Mn1": -0.012, "Mn2": -0.011}}}, "structure": {"cell": {"a": 5.534, "c": 9.176}, "sites": [["Ra", "1a", 0, 0, 0], ["Sr", "1d", "1/3", "2/3", 0.5], ["Sr", "2i", "2/3", "1/3", 0.2684], ["Mn", "2g", 0, 0, 0.3637], ["Mn", "2h", "1/3", "2/3", 0.1382], ["O", "3j", 0.4808, 0.5192, 0], ["O", "3k", 0.8492, 0.1508, 0.5], ["O", "6n", 0.1693, 0.8307, 0.2572]], "relaxed_in": "r²SCAN+U (U = 1.7 eV on Mn)", "starting_structure": "a guess, made by putting other elements into another crystal's structure, with its cell estimated from like compounds, by learned potentials and a fit to DFT's volumes"}, "ground_state": {"method": "r²SCAN+U", "program": "dft", "energy_above_hull_meV_per_atom": 41, "magnetic_order": "antiferromagnetic"}, "notes_on_the_results": {"notes": ["In the calculated order, spins are opposed in all of the Mn1–Mn1 pairs at 2.50 Å and in all of the Mn2–Mn2 pairs at 2.54 Å. An element's sites are numbered as they come in the structure. The real crystal's pattern can be another.", "Spin–orbit coupling is added to the collinear state by second variation. In r²SCAN the spin moments within atomic spheres are Mn1 ±2.41, Mn2 ±2.42 μB. This calculation leaves out the U, so its moments and gap differ from the ground state's. Without spin–orbit coupling, and on a rough k-mesh, the gap is about 2.4 eV.", "The spins come out lying in the plane at right angles to c. Along c they cost 0.070 meV per magnetic atom more, so K = −0.184 MJ/m³, to within about 0.001 from the k-points and their smearing. In our tests on insulators semilocal functionals have missed by as much as this K, so which direction is easiest is in some doubt.", "In meV per magnetic atom, the energy along a less that along c is made of −0.0382 from spin–orbit coupling in second variation and −0.0316 from the dipolar fields between the atoms (without a sample's shape). Half the change in each element's spin–orbit energy is Ra −0.0012, Sr +0.0005, Mn −0.0362, O +0.0001. That splits what two elements cause together equally between them, and would add up to the first part if second order were exact.", "Orbital moments are means over a site's atoms, projected on orthogonalised (Löwdin) atomic orbitals, in second variation, and positive where parallel to the atom's spin.", "The dipolar part is summed over the spin density of the run without spin–orbit coupling. It leaves out each atom's field on itself, taking an atom to be all the points that lie nearest to it. With touching spheres as the atoms, it would be −0.0339 meV per magnetic atom, in place of −0.0316.", "In its projected form, r²SCAN sees the spin density only along the direction that is being tested, so a tilt of the spins away from that direction has no exchange field.", "The finest k-mesh has 384 points, with a smearing of 0.05 eV. The directions are compared by their free energies at that smearing. The PAW data and the cutoff, of 594 eV, are the defaults of the DFT code."]}, "run_times": {"this_property": ["r²SCAN single point (20 atoms, 48 k-points, spin-polarised): 17 s on 4 vCPUs (Intel Xeon).", "NumPy and SciPy, dipolar sum over the spin density: 12 s on 4 vCPUs (Intel Xeon).", "r²SCAN single point with force-theorem magnetic anisotropy, continued from the converged state (20 atoms, 48 k-points, 384-point k-mesh for the non-self-consistent bands, spin-polarised): 2.2 min on 4 vCPUs (Intel Xeon).", "Together these used 11 vCPU-minutes."]}}